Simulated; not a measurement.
{"step": "Si(CH3)(OC(CH3)(CHC(CH3)(O)))* → SiOC(CH3)(CHC(CH3)(O))* + CH3*", "face": "Ir(111)", "about": "Part of a network of reactions for the thermal atomic layer deposition of Ir on itself. The slab was cut from the crystal at rev-vdW-DF2's lattice (a = 3.859 Å), and is 11.1 Å thick, with its lowest 67% of atoms held. In rev-vdW-DF2's tests of this slab with Cl, CO and an adatom, a finer k-mesh than the energies' moved an energy of adsorption by up to 0.02 eV (1.0%), a wider cell (where the site was the same) by 0.05 eV (2.3%), and more held layers by 0.06 eV (2.9%), where the percentages are of those energies' mean size.", "method": "Plane-wave PAW DFT in our DFT code. rev-vdW-DF2 made the structures and vibrations, from starts that learned potentials proposed, and r²SCAN+rVV10, optB88-vdW and RPBE are single points on those structures. optB88-vdW is close kin to rev-vdW-DF2, so their agreement shows little, and RPBE has no dispersion, so it binds large fragments too weakly. A star marks what is adsorbed. Each fragment is alone in its cell on a clean face, where a film that grows is crowded and rough. Energies are electronic, with no zero-point energy unless they say so. The slab is Ir96, with its lowest 64 atoms held, in a cell of 1.03 nm² by 30 Å, with a dipole correction. Its k-mesh is 2×2 shifted for structures and 3×3 shifted for energies, which are extrapolated from a Gaussian smearing of 0.2 eV. Each energy had a search for lower electronic states. rev-vdW-DF2's also tested for a magnet, and the other methods have spin only where it found one. Wavenumbers are with the slab held still, so by the reduced mass the stretch of a bond to one of its atoms is too low, by up to about half where that atom is much the lighter. Reactants and products are each at their lowest found, and apart, from runs that aren't among those timed here. Atoms count as bonded within 1.22 times the sum of their covalent radii plus 0.1 Å, and hollows of different stacking aren't told apart.", "search": "The learned potential PET-MAD began 18 scans and 40 guesses with the bonds half made, and refined the lowest, which it also tried at 24 other places. Another learned potential climbed from 32 copies of the lowest tops. DFT tried 2 of the lowest paths, and a lower one may exist. Moves between sites and conformers are taken to be faster than the step. One calculator jumped between all these structures, which is the likely cause of any warning on its trajectory's energy.", "known_errors": ["Against 15 barriers of small molecules on Ru, Rh, Ir and NiAl, derived from measurements (three are those of functionals that match molecular beams, one of them RPBE), the mean absolute error was 0.41 eV (46% of the mean size) in rev-vdW-DF2, 0.50 (55%) in r²SCAN+rVV10, 0.35 (39%) in optB88-vdW and 0.16 (18%) in RPBE. On average rev-vdW-DF2 put the 7 from the gas 0.56 eV (77%) too low, the 5 splittings on the surface 0.29 eV (31%) too low and the 3 recombinations 0.28 eV (22%) too high. In rev-vdW-DF2, 29 differences between them of over 0.2 eV (0.87 on average) were 58% off, and 86% had the right sign. So rev-vdW-DF2 missed our pass mark (0.2 eV and 25%, with differences under 50% off and 85% right in sign). RPBE met it. Trends between faces are barely tested. No measured case had a halogen, a precursor or a large ligand, or was on Mo or a silicide.", "A random 162 steps were searched again on PET-MAD alone, about three times as hard and from another seed. In rev-vdW-DF2 its top was over 0.1 eV lower (about 14% of a typical barrier) in 24, and that much higher in 11. Only 10 of the lower ones were converged saddles that lead to the products, and those were at most 0.5 eV lower.", "As a test of the program alone, VASP made r²SCAN+rVV10 single points on the same structures for 1099 steps of smaller fragments without spin. Its barriers differed from our DFT code's by a mean 0.004 eV (0.6% of their mean size), and by at most 0.03."], "outcome": "The top is a saddle that was converged on DFT's forces, with a negative curvature along its mode. DFT relaxations from its two sides gave the structures before and after it. Those could stop at 0.05 eV/Å, so either may be a shelf and no true minimum.", "top_above_the_reactants_eV": {"rev-vdW-DF2": 1.1, "r²SCAN+rVV10": 1.11, "optB88-vdW": 1.12, "RPBE": 1.21, "range": "0.11 eV, 10% of their mean size (0.02 eV without RPBE)"}, "reaction_energy_eV": {"rev-vdW-DF2": 0.69, "r²SCAN+rVV10": 0.69, "optB88-vdW": 0.72, "RPBE": 0.89, "range": "0.20 eV, 27% of their mean size (0.03 eV without RPBE)", "signs": "agree"}, "rates": {"about": "By transition-state theory, at kT/h over the highest in free energy of the top and the two sides, with no tunnelling, diffusion or count of equivalent paths. Where two fragments meet, a constant is per site, and is to be multiplied by both coverages. The adsorbate's atoms vibrate harmonically on a rigid slab, with imaginary modes and those under 50 cm⁻¹ raised to that, which understates the entropy of what is loosely bound.", "°C": [200, 300, 400], "forward": {"rev-vdW-DF2_zero_point_change_to_the_top_eV": -0.02, "rev-vdW-DF2_prefactor_over_the_top_at_300_°C_per_s": "3.2e+12", "log10_rate_constant_per_s": {"rev-vdW-DF2": [1.0, 3.0, 4.5], "r²SCAN+rVV10": [0.9, 3.0, 4.4], "optB88-vdW": [0.8, 2.8, 4.3], "RPBE": [-0.2, 2.0, 3.6], "range": [1.2, 1.0, 0.9], "range_without_RPBE": [0.2, 0.2, 0.2]}}, "backward": {"rev-vdW-DF2_zero_point_change_to_the_top_eV": 0.0, "rev-vdW-DF2_prefactor_over_the_top_at_300_°C_per_s": "1.3e+12", "log10_rate_constant_per_s": {"rev-vdW-DF2": [7.7, 8.5, 9.0], "r²SCAN+rVV10": [7.6, 8.4, 8.9], "optB88-vdW": [7.8, 8.5, 9.1], "RPBE": [8.6, 9.2, 9.7], "range": [1.0, 0.8, 0.8], "range_without_RPBE": [0.2, 0.1, 0.2]}}}, "in_rev-vdW-DF2": {"apart": {"Si(CH3)(OC(CH3)(CHC(CH3)(O)))*": "Si to 3 Ir; C to 1 Ir (×2); O to 1 Ir", "CH3*": "C to 1 Ir", "SiOC(CH3)(CHC(CH3)(O))*": "O to 1 Ir; C to 1 Ir (×2); Si to 3 Ir"}, "along_the_path": {"before": {"eV_against_the_top_on_the_structures_mesh": -1.08, "parting_C1–Si5_Å": 1.88, "bonded": "Si to 3 Ir; C to 1 Ir (×2); O to 1 Ir"}, "top": {"eV_against_the_top_on_the_structures_mesh": 0.0, "parting_C1–Si5_Å": 2.57, "bonded": "C to 1 Ir (×3); Si to 4 Ir; O to 1 Ir"}, "after": {"eV_against_the_top_on_the_structures_mesh": -0.02, "parting_C1–Si5_Å": 2.9, "bonded": "C to 1 Ir (×3); Si to 4 Ir; O to 1 Ir"}}, "at_the_top": {"bonds_to_the_slab_Å": {"C1–Ir(s)": [2.17], "Si5–Ir(s)": [2.25, 2.26, 2.5, 2.95], "C7–Ir(s)": [2.16], "C12–Ir(s)": [2.19], "O19–Ir(s)": [2.15]}, "own_bonds_Å": {"Si5–O6": 1.65, "O6–C7": 1.5, "C7–C8": 1.52, "C7–C12": 1.54, "C12–C14": 1.46, "C14–C15": 1.5, "C14–O19": 1.27}, "bader_charge_e": 0.79, "bader_charges_e": {"C1": -0.21, "Si5": 2.07, "O6": -1.27, "C7": 0.26, "C8": 0.04, "C12": -0.09, "C14": 0.8, "C15": 0.01, "O19": -1.07}, "work_function_eV": {"clean": 5.75, "with_it": 4.5}, "d_band_centre_of_the_bonded_atoms_when_clean_eV": -2.13, "largest_move_of_a_slab_atom_Å": 0.33, "wavenumbers_cm-1": "104i 63 100 105 117 125 136 149 214 221 247 261 275 305 315 356 395 438 443 485 504 571 614 685 717 785 806 861 905 956 972 987 1031 1052 1105 1170 1203 1302 1336 1347 1381 1395 1409 1415 1421 1424 1477 2868 2906 2943 2950 2993 3001 3006 3010 3039 3060", "structure_Å": "C1 0.00 0.00 2.48; H2 0.71 -0.83 2.61; H3 0.44 0.92 2.89; H4 -0.88 -0.29 3.08; Si5 -2.11 1.22 1.64; O6 -3.13 1.49 2.90; C7 -4.38 2.02 2.27; C8 -4.73 3.22 3.13; H9 -3.90 3.94 3.08; H10 -4.84 2.90 4.18; H11 -5.65 3.71 2.80; C12 -5.38 0.84 2.21; H13 -4.98 -0.03 2.75; C14 -6.72 1.19 2.65; C15 -7.35 0.43 3.78; H16 -7.37 -0.64 3.52; H17 -6.72 0.53 4.68; H18 -8.36 0.79 3.98; O19 -7.37 2.16 2.16; Ir(s) -0.26 0.16 0.33; Ir(s) -3.05 0.06 -0.06; Ir(s) -4.31 2.52 0.17; Ir(s) -1.59 2.68 0.00; Ir(s) -5.72 0.18 0.14; Ir(s) -7.11 2.56 0.06"}}, "run_times": ["a search for a fragment's poses with the learned potential PET-MAD (115 atoms): 472 s on 16 vCPUs (AMD EPYC).", "a search for a step's saddles with the learned potential PET-MAD (115 atoms): 1,833 s on 16 vCPUs (AMD EPYC).", "rev-vdW-DF2 search for a saddle and its ends in our DFT code, with the learned potential PET-MAD choosing the steps, 2 runs (115 atoms): 575 to 1,346 s each on 16 vCPUs (AMD EPYC, Intel Xeon).", "rev-vdW-DF2 relaxation of a slab in our DFT code (96 atoms): 58 s on 16 vCPUs (AMD EPYC).", "rev-vdW-DF2 single point on a slab in our DFT code, with a search for lower electronic states, 3 runs (96 to 115 atoms): 37 to 3,031 s each on 16 vCPUs (AMD EPYC, Intel Xeon).", "r²SCAN+rVV10 single point on a slab in our DFT code, with a search for lower electronic states, 2 runs (96 to 115 atoms): 249 to 276 s each on 16 vCPUs (AMD EPYC).", "optB88-vdW single point on a slab in our DFT code, with a search for lower electronic states, 2 runs (96 to 115 atoms): 70 to 117 s each on 16 vCPUs (AMD EPYC, Intel Xeon).", "RPBE single point on a slab in our DFT code, with a search for lower electronic states, 2 runs (96 to 115 atoms): 52 to 86 s each on 16 vCPUs (AMD EPYC).", "searches for saddles and their ends with a learned potential, and not DFT (115 atoms): 22 s on one shared H100.", "rev-vdW-DF2 force constants of an adsorbate by finite differences in our DFT code, 4 runs (115 atoms): 884 to 1,710 s each on 16 vCPUs (Intel Xeon)."]}